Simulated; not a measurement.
{"formula": "SrAl2Si2O8", "space_group": "C2/c", "property": "core-level shift in X-ray photoemission", "of": {"line": "Sr 3d", "reference": "strontium, in space group 225"}, "method": {"name": "r²SCAN without spin–orbit coupling, with a core electron taken out of one atom in a supercell of 52 atoms, and the valence electrons relaxed (ΔSCF). Our own script subtracts the reference crystal's result", "program": "VASP 6.6.1, with our DFT code and pydefect 0.10.1 for a charged supercell's images", "known_error": "In our tests on 16 lines of oxides with a gap, 11 shifts were 0.4 to 1.5 eV above the measured ones, by 1.1 on average, and the others, which were Ti's and those of the narrow-gap Bi₂O₂Se, were up to 0.8 below them."}, "notes": ["The hole leaves the supercell charged. The screening part includes a correction of +0.92 eV for its periodic images, with the electrons' permittivity of 2.5 that our DFT code gives in r²SCAN.", "Counted from the valence band's top, as the known error's measurements of such crystals are too, a shift tells as much of that top as of the atom's charge. Counted from the Fermi level, as most spectra are, the line would lie higher by up to that top's real distance from the conduction band. The top is r²SCAN's, whose error differs between kinds of state, so a small shift between two crystals with unlike tops may be the functional's.", "A positive shift is a higher binding energy than the reference's. The initial-state part is from the level's depth in the ground state, and the screening part is positive where the hole is screened less well than in the reference. Satellites, vibrations and surfaces are left out.", "The level's depth is from the crystal's own cell, and the screening part from two runs of the supercell with the same settings, with the hole and without. There the hole's atom is a species of its own, and the others may have softer PAW files.", "The reference was calculated at its measured structure.", "The remaining notes are on the crystal's structure and ground state.", "A real form can lie above another if it is made at high pressure or temperature. DFT can also misrank two forms, as r²SCAN puts rutile above anatase, and hcp Co above bcc.", "The gap in r²SCAN is typically 20 to 30% too narrow, by our tests."], "structure": {"cell": {"a": 13.088, "b": 13, "c": 8.405, "beta": 99.95}, "sites": [["Sr", "8f", 0.1847, 0.2473, 0.202], ["Al", "8f", 0.0799, 0.3704, 0.5231], ["Al", "8f", 0.1332, 0.0728, 0.8863], ["Si", "8f", 0.0786, 0.1371, 0.5126], ["Si", "8f", 0.1416, 0.4237, 0.8992], ["O", "8f", 0.0461, 0.1319, 0.9948], ["O", "8f", 0.0545, 0.3742, 0.9923], ["O", "8f", 0.1078, 0.25, 0.4473], ["O", "8f", 0.1196, 0.0593, 0.3876], ["O", "8f", 0.1318, 0.4532, 0.3952], ["O", "8f", 0.1386, 0.1242, 0.6969], ["O", "8f", 0.1437, 0.3754, 0.7224], ["O", "8f", 0.2498, 0.3785, 0.0042]], "relaxed_in": "r²SCAN", "starting_structure": "a calculated one from the Materials Project"}, "values": {"binding_energy_from_the_valence_band_top_eV": 132.0, "binding_energy_shift_eV": -2.2, "initial_state_part_eV": -4.63, "screening_part_eV": 2.42, "counted_from": "the valence band's top", "reference_counted_from": "the Fermi level"}, "ground_state": {"method": "r²SCAN", "program": "our DFT code", "energy_above_hull_meV_per_atom": 9, "magnetic_order": "none"}, "notes_on_the_results": {"notes": ["The remaining notes are on the crystal's structure and ground state.", "The crystal lies 9 meV per atom above another structure of this formula, one from OQMD in space group P2_1/c."]}, "run_times": {"this_property": ["Our DFT code, r²SCAN DFPT permittivity and Born charges with their ground state (52 atoms, 18 k-points, further k-points of its own for the field's response): 41 s on 16 vCPUs (AMD EPYC).", "pydefect, image-charge correction: 2 s on 4 vCPUs (AMD EPYC).", "Its runs, timed or not, include those on its reference."]}}